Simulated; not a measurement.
{"formula": "La2FeN2", "space_group": "I4/mmm", "property": "relaxed structure and formation energy", "method": {"name": "r²SCAN", "program": "dft", "known_error": "On magnetic metals in our tests, it missed measured formation enthalpies by 0.08 eV per atom and volumes by 2% on average. Its competing phases and elements may have used any of our builds. Put on one zero, their energies agreed within 0.13 meV per atom in nine of ten, but about one magnetic run in fifty ended in another state."}, "notes": ["A learned potential took the relaxation's first steps, and DFT finished it. No distortion of lower symmetry was looked for, except any that an order of spins or orbitals brings, so the crystal may be unstable against one.", "The hull is built from a list of measured and predicted phases of these elements, in the same method. Most of those were relaxed by a learned potential and then loosely by DFT, which in a few left the potential's cell as it was.", "In our tests the cohesive energies of 22 transition metals missed by 0.4 eV per atom on average, and a compound carries its elements' errors in proportion.", "The states at the Fermi level are averaged over about 0.1 eV.", "Our list of phases has no other structure of this formula, so none was compared.", "r²SCAN can give a metal moments that are too large, or that the real one lacks, and can choose the wrong order.", "r²SCAN puts the magnetic metals Cr, Fe and Co too low in energy beside many of their compounds, so this crystal's energy above the hull may be too high."], "caution": "Some of these results are doubtful; see the notes after them.", "values": {"formation_energy_eV_per_atom": -1.199, "energy_above_hull_meV_per_atom": 26, "cohesive_energy_eV_per_atom": 5.62, "band_gap_eV": 0.0, "states_at_fermi_level_per_eV_per_atom": 0.22, "unenhanced_sommerfeld_coefficient_mJ_per_K2_per_mol_of_atoms": 0.53, "density_g_per_cm3": 6.82, "volume_Å3_per_atom": 17.61, "magnetic_order": "antiferromagnetic", "kind_of_order_is_decided_in_this_method": false, "net_moment_μB_per_formula_unit": 0.0, "dimensions_of_bonding": 3, "is_polar": false, "nearest_neighbours_Å": {"Fe–N": 1.87, "La–N": 2.47}, "neighbours": {"La": "5 N (1 at 2.47 and 4 at 2.68 Å), 4 Fe at 3.22 Å and 9 La (1 at 3.55, 4 at 3.71 and 4 at 3.79 Å)", "Fe": "2 N at 1.87 Å (180° apart) and 8 La at 3.22 Å", "N": "1 Fe at 1.87 Å and 5 La (1 at 2.47 and 4 at 2.68 Å)"}, "shortest_distances_of_other_pairs_Å": {"Fe–Fe": 3.79}, "lowest_mixture_of_other_formulas": [{"formula": "LaN", "space_group": "I4mm", "share_of_atoms": 0.8, "formation_energy_eV_per_atom": -1.531, "structure_is_from": "our own calculations"}, {"formula": "Fe", "share_of_atoms": 0.2}], "energy_above_that_mixture_meV_per_atom": 26}, "structure": {"cell": {"a": 3.795, "c": 12.226}, "sites": [["La", "4e", 0, 0, 0.3547], ["Fe", "2a", 0, 0, 0], ["N", "4e", 0, 0, 0.153]], "relaxed_in": "r²SCAN", "before_relaxation": {"source": "a calculated one from the Alexandria database", "space_group": "I4/mmm", "cell": {"a": 3.784, "c": 12.242}, "sites": [["La", "4e", 0, 0, 0.3547], ["Fe", "2a", 0, 0, 0], ["N", "4e", 0, 0, 0.1527]]}}, "notes_on_the_results": {"notes": ["Through its 5 N, La shares edges with 8 La, and corners with 4 La (La–N–La 176°). That count leaves out Fe.", "The formation energy is relative to double hcp La, ferromagnetic bcc Fe and N₂ molecules.", "The LaN in the mixture lies 12 meV per atom below a measured form, which is in space group Fm-3m (COD 1537959).", "The relaxed crystal is itself among the listed phases, one from Alexandria.", "The magnetic order is undecided, since the lowest states are too close to rank with confidence.", "Its electrons could fill whole bands, but these overlap the next by at least 1.28 eV."]}, "run_times": {"relaxation_and_ground_state": ["The learned potential PET-OMat, first guess at the structure, which DFT may not use (5 atoms): 14 s on 4 vCPUs (AMD EPYC).", "r²SCAN single point, 11 runs: from 6 s (5 atoms, 512 k-points, light settings) to 23 s (10 atoms, 486 k-points, spin-polarised) on 4 vCPUs (AMD EPYC), summing to 2.4 min.", "r²SCAN single point, 4 runs (spin-polarised, light settings): from 8 s (10 atoms, 288 k-points) to 17 s (20 atoms, 144 k-points) on 16 vCPUs (AMD EPYC), summing to 45 s.", "r²SCAN relaxation (5 atoms, 512 k-points, spin-polarised, 6 steps): 21 s on 4 vCPUs (AMD EPYC).", "r²SCAN relaxation, 2 runs (10 atoms, spin-polarised): 10 s (196 k-points, 5 steps) and 12 s (486 k-points, 4 steps) on 16 vCPUs (AMD EPYC).", "r²SCAN single point with band energies (10 atoms, 486 k-points, bands at 126 k-points, spin-polarised): 18 s on 16 vCPUs (AMD EPYC).", "Together these used 34 vCPU-minutes."]}}